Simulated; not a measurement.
{"formula": "InAs", "space_group": "F-43m", "property": "a dopant's or impurity's charge states, levels and formation energy", "of": {"defect": "interstitial Al"}, "series": ["Guests between the atoms in InAs (F-43m)", "Al between the atoms in different crystals"], "results": {"r²SCAN+rVV10": {"method": {"name": "r²SCAN+rVV10 supercell at one k-point, searched from several starting structures in PBEsol, corrected for its size, and set against HSE06's band edges, with the energies of the states that are stable or nearly so from a larger supercell of 128 atoms at four k-points", "program": "VASP 6.6.1 for the supercells and the alignment of the band edges, and our DFT code for the host's permittivities, gap in HSE06 and competing phases, with our own scripts for the search, the relaxations and the size correction", "known_error": "As it's run here, against 10 measured levels of interstitials (all in Si or Ge), this method was 0.08 eV off on average, or 7% of the gap (18% at worst), where guessing mid-gap is 27% off. Any that it didn't find in the gap (2) count as at its edge. That passed our mark. For impurities of all sorts it missed our pass mark in Ge, since it lacked over a fifth of the levels and it often mistook the change from one guest to another: 29 levels were 24% of the gap off on average, and mostly too high. The tests of the method as it's run here weren't blind: the calculation, and our rules for which values count, were refined after results on those cases had been seen, though nothing was fitted to them. Formation energies were checked only for 8 interstitial 3d metals in Si, and were 0.43 eV (16%) from measured ones on average, and mostly too low.", "formation_energies": "They are VASP's, all lowered by 0.07 eV, which is our DFT code's difference from it on single points at a charge of +3, each with its own elements. That is because VASP's PAW files here are lighter."}, "values": {"host_band_gap_in_HSE06_eV": 0.43, "stable_charges": null, "transition_levels": [{"charges": "+3/+2", "above_valence_band_eV": null, "below_conduction_band_eV": null}], "formation_energy_with_fermi_level_at_valence_band_top_eV": {"+3": null, "+2": null}, "formation_energy_with_fermi_level_in_mid_gap_eV": null, "growth_for_these_energies": {"favours_the_defect": "most", "chemical_potentials_from_elements_at_0_K_eV": {"Al": -0.49}, "in_equilibrium_with": ["elemental In", "solid AlAs from the Materials Project"]}}, "bader_charges": {"method": "Bader's partition of r²SCAN+rVV10's density in our DFT code, on VASP's structures and spins, in units of e. They are usually much smaller than formal charges.", "by_the_cell's_charge": {"+3": {"guest": 2.0, "nearest_neighbours": [{"element": "As", "count": 4, "mean_charge": -1.18, "in_the_perfect_crystal": -0.84}]}}}, "second_code": {"method": "Our DFT code repeated the stable states in r²SCAN+rVV10 as single points on VASP's structures and spins, with its own PAW files and its own energies of the elements. It then searched each for a lower electronic state, with the spin free and the atoms held. The structures, the band edges, any change in a larger supercell and any hydrogen-like estimate are taken from the first calculation, so those aren't checked.", "search_by_charge": {"+3": "It found no state more than 0.05 eV lower."}}}, "HSE06": {"method": {"name": "HSE06 supercell at one k-point, with the atoms relaxed from where r²SCAN+rVV10 left them after a search in PBEsol, and corrected for its size, with r²SCAN+rVV10's changes of energy in a larger supercell of 128 atoms at four k-points", "program": "Our DFT code, after the semilocal runs in VASP 6.6.1, with our own scripts for the search, the relaxations and the size correction", "known_error": "As it's run here, against 9 measured levels of interstitials (all in Si or Ge), this method was 0.13 eV off on average, or 12% of the gap (28% at worst), where guessing mid-gap is 26% off. Any that it didn't find in the gap (2) count as at its edge. That missed our pass mark, since it lacked over a fifth of the levels. It gave no value for 1 more. For impurities of all sorts it missed our pass mark in Ge, since it lacked over a fifth of the levels and it often mistook the change from one guest to another: 30 levels were 24% of the gap off on average, and mostly too high. The tests of the method as it's run here weren't blind: the calculation, and our rules for which values count, were refined after results on those cases had been seen, though nothing was fitted to them."}, "values": {"host_band_gap_eV": 0.43, "stable_charges": null, "transition_levels": [{"charges": "+3/+2", "above_valence_band_eV": null, "below_conduction_band_eV": null}, {"charges": "+2/+1", "above_valence_band_eV": null, "below_conduction_band_eV": null}, {"charges": "+1/0", "above_valence_band_eV": null, "below_conduction_band_eV": null}]}}, "DD-RSH-CAM": {"method": {"name": "DD-RSH-CAM supercell at one k-point, with the atoms relaxed from where r²SCAN+rVV10 left them after a search in PBEsol, and corrected for its size, with r²SCAN+rVV10's changes of energy in a larger supercell of 128 atoms at four k-points", "program": "Our DFT code, after the semilocal runs in VASP 6.6.1, with our own scripts for the search, the relaxations and the size correction", "known_error": "As it's run here, against 9 measured levels of interstitials (all in Si or Ge), this method was 0.23 eV off on average, or 20% of the gap (54% at worst), and mostly too high, where guessing mid-gap is 26% off. Any that it didn't find in the gap (2) count as at its edge. That missed our pass mark, since it lacked over a fifth of the levels. It gave no value for 1 more. For impurities of all sorts it missed our pass mark in Ge, since it lacked over a fifth of the levels and it often mistook the change from one guest to another: 30 levels were 23% of the gap off on average, and mostly too high. The tests of the method as it's run here weren't blind: the calculation, and our rules for which values count, were refined after results on those cases had been seen, though nothing was fitted to them."}, "values": {"host_band_gap_eV": 0.53, "stable_charges": null, "transition_levels": [{"charges": "+3/+2", "above_valence_band_eV": 0.47, "below_conduction_band_eV": 0.06, "doubt": "One of its states may have a widely spread carrier, so it is less sure"}, {"charges": "+2/+1", "above_valence_band_eV": null, "below_conduction_band_eV": null}, {"charges": "+1/0", "above_valence_band_eV": null, "below_conduction_band_eV": null}]}}}, "agreement": "This defect has settled charges or levels only in DD-RSH-CAM, so no other functional confirms them.", "explaining_quantities": {"about": "These are for the first supercell, and the charges that came out stable, except those whose energy is only an estimate. Each functional relaxes from the last one's structure, and stops once it's predicted to gain under 8 meV more (16 in r²SCAN, after its first step), so distances may be a few hundredths of an Å off its own minimum, or still the last one's. One k-point can split bonds that should be equal, by as much as 6% for a soft centre in a narrow gap, and so a splitting of that size doesn't show a real distortion. A guest's move off its site may be false too. Orbitals are Kohn–Sham ones at the supercell's one k-point, which misses the band edges, and count from that functional's own valence-band top with no correction for the cell's charge, so they aren't transition levels. The nearest atoms needn't all be bonded.", "host_band_edges_on_r²SCAN+rVV10's_structure_with_the_mean_potentials_aligned": {"r²SCAN+rVV10": {"valence_band_top_eV": 0.0, "conduction_band_bottom_eV": 0.13}, "HSE06": {"valence_band_top_eV": -0.16, "conduction_band_bottom_eV": 0.26}}, "host_static_permittivity_in_HSE06_principal_values": [14.7, 14.7, 14.7], "r²SCAN+rVV10": {"moments_and_shares": "within VASP's atomic spheres", "by_charge": {"+3": {"is_settled": false, "no_atom_moved_in_this_functional": true, "nearest_atoms_Å": {"As": [2.54, 2.54, 2.57, 2.58], "In": [3.15]}, "largest_move_of_a_host_atom_Å": 0.18, "the_cell's_moment_μB": 0, "highest_filled_orbital": {"eV": -0.2, "percent_on_the_guest": 0}, "lowest_empty_orbital": {"eV": 0.6, "percent_on_the_guest": 17}}}}, "HSE06": {"moments_and_shares": "Hirshfeld's and Voronoi's, in our DFT code", "by_charge": {"+3": {"is_settled": false, "nearest_atoms_Å": {"As": [2.53, 2.53, 2.56, 2.57], "In": [3.16]}, "largest_move_of_a_host_atom_Å": 0.18, "the_cell's_moment_μB": 0, "highest_filled_orbital": {"eV": -0.26, "percent_on_the_guest": 0}, "lowest_empty_orbital": {"eV": 0.95, "percent_on_the_guest": 18}}}}, "DD-RSH-CAM": {"moments_and_shares": "Hirshfeld's and Voronoi's, in our DFT code", "by_charge": {"+3": {"is_settled": false, "nearest_atoms_Å": {"As": [2.53, 2.53, 2.56, 2.57], "In": [3.16]}, "largest_move_of_a_host_atom_Å": 0.18, "the_cell's_moment_μB": 0, "highest_filled_orbital": {"eV": -0.25, "percent_on_the_guest": 0}, "lowest_empty_orbital": {"eV": 0.96, "percent_on_the_guest": 18}}, "+2": {"is_settled": false, "no_atom_moved_in_this_functional": true, "nearest_atoms_Å": {"As": [2.56, 2.56, 2.59, 2.61], "In": [3.16, 3.18, 3.19, 3.19, 3.19]}, "largest_move_of_a_host_atom_Å": 0.15, "the_cell's_moment_μB": 1, "moment_on_the_guest_μB": 0.19, "highest_filled_orbital": {"eV": 0.56, "percent_on_the_guest": 19}, "lowest_empty_orbital": {"eV": 1.15, "percent_on_the_guest": 19}}}}}, "structure": {"host": {"relaxed_in": "r²SCAN+rVV10", "relaxed_by": "our DFT code", "cell": {"a": 6.082}, "sites": [["In", "4a", 0, 0, 0], ["As", "4c", 0.25, 0.25, 0.25]], "starting_structure": "a measured one from the Crystallography Open Database"}, "defect_in_r²SCAN+rVV10": {"supercell_vectors_Å": [[9.123, 0.0, -9.123], [0.0, 9.123, -9.123], [9.123, 9.123, 0.0]], "the_16_nearest_atoms_from_the_guest_by_charge_Å": {"+3, not settled": [["As", -1.5, 1.42, 1.47], ["As", 1.49, 1.41, -1.5], ["As", 1.46, -1.54, 1.45], ["As", -1.46, -1.53, -1.46], ["In", 0.0, 3.15, -0.01], ["In", 0.0, -0.04, 3.2], ["In", 3.21, -0.06, -0.01], ["In", -3.21, -0.05, -0.01], ["In", 0.0, -0.06, -3.21], ["In", 0.0, -3.27, -0.01], ["As", 1.55, 4.52, 1.55], ["As", -1.56, 4.52, -1.56], ["As", 1.55, 1.5, 4.58], ["As", 4.58, 1.5, 1.55], ["As", -1.56, 1.49, -4.59], ["As", -4.59, 1.5, -1.56]]}}}, "notes": {"on all the methods": ["Charges from +3 to +1 were calculated, in a supercell of 54 atoms whose images lie 12.9 Å apart. There, at one mean-value k-point, away from Γ, VASP relaxed 45 defect structures with PBEsol, and then, with r²SCAN+rVV10, the best at each charge that the defect held. A relaxation stops, often at its first step in the second functional, once it is predicted to gain under 4 meV more in the first or 8 meV in the second (16 after its first step), and that gain is counted. One that runs out of steps may have up to 50 meV left. The size correction (after Kumagai and Oba) uses a static permittivity of 14.7, from our DFT code's perturbation theory with HSE06. Of the structures in PBEsol, 36 began from random places, at charges of +3, +2 and +1, and one of these came to no usable end. Where PBEsol left other forms near the best there, the lowest few were relaxed in r²SCAN+rVV10 too. That stage found no clearly lower state that is counted.", "Only its likeliest places and some random ones were calculated, so a lower one may have been missed.", "A guest that takes a host atom's site, and leaves that atom between the others, can count as this defect too, but the search often misses such forms. The values aren't compared with those of the two as separate defects, which may cost less.", "Only the nearest neighbours are listed, so longer bonds may be left out.", "Every value leaves out spin–orbit coupling, which in r²SCAN+rVV10 narrows the host's gap by 0.11 eV (80%).", "The host was relaxed with its symmetry kept. On a coarser k-mesh that both codes took, VASP's gap with the supercell's PAW files differs from our DFT code's in HSE06 by −0.006 eV (−1.5%), and in DD-RSH-CAM by −0.042 eV (−7.8%). The conduction-band bottom is set by our DFT code's gap, so depths below it from VASP's cells would change by as much against VASP's own.", "DD-RSH-CAM's share of exact exchange comes from the electronic permittivity in HSE06, since r²SCAN nearly closes the gap, and wasn't made self-consistent. Fitted to the screening in the random-phase approximation on r²SCAN's bands, its inverse range is 1.17 Å⁻¹.", "Spin–orbit coupling closes the host's gap in r²SCAN, or nearly does, and may invert its bands, so that gap's change may understate how far the edges move.", "The search can still miss a lower structure. In 91 settled defects of a random sample, twelve further random starting structures at each charge that they held lowered the least energy at some Fermi level by over 0.1 eV in 11, in r²SCAN's first supercell. The median of those falls was 0.4 eV (17% of the gap), and the largest 1.9 eV. Counting unstable charges too, 27 of 424 states fell by over 0.1 eV. This record's values include no such further random structures.", "To scale any error here, 0.1 eV is 23% of this crystal's gap in HSE06. The tests and other runs of ours that the methods' notes cite mostly used earlier builds of the programs."], "on r²SCAN+rVV10": ["Aligned by the mean electrostatic potential, HSE06's valence-band top lies 0.16 eV below r²SCAN+rVV10's, and its conduction-band bottom 0.14 eV above r²SCAN+rVV10's, whose gap is 0.13 eV with the supercell's settings. Unless it is said below, a deep level stays put while those edges move, so its depth changes by that edge's shift.", "With r²SCAN+rVV10, VASP also relaxed the states that are stable or nearly so in a larger supercell, of 128 atoms whose images lie 17.2 Å apart, and corrected them likewise. That changed their energies by −0.09 eV at +3, +0.06 eV at +2 and +0.12 eV at +1. In that cell they and the perfect crystal were last relaxed with four k-points in place of one, which by itself changed their energies by up to 0.03 eV. The results include those changes, while the structures are the first cell's. Any other charge takes the change of the nearest one that was repeated. Counting from the valence-band top, the first cell alone gave (+3/+2) at 0.27 eV; (+2/+1) not settled; (+1/0) not settled.", "The level (+3/+2) isn't settled: at a charge of +2, the search for a trapped electron found, as its lowest, one that has at most a quarter of its orbital on any one atom, and whose depth this method can't give. It isn't known whether the defect can turn negative.", "At a charge of +3, it has 4 As at 2.54 to 2.58 Å.", "From its element at 0 K, whatever else that would form, it costs 0.49 eV less.", "These further numbers aren't settled. By r²SCAN+rVV10's own states, at +3, +2 and +1, (+3/+2) lies 0.00 eV inside the conduction band, and (+2/+1) lies 0.30 eV inside the conduction band. At a charge of +2 the search for a trapped electron found one that is bound by 0.17 eV, but only 18% of it lies on its leading atom. The distortion that traps the electron costs 0.18 eV, so that its light would peak at 0.08 eV.", "Whether a charge more negative than +2 is stable isn't known, since that turns on an energy that this method can't give.", "These numbers aren't settled, and are only for information. The charges that came out stable are +3, +2, +1 and 0. With the Fermi level at the valence-band top, the formation energy came out at 0.88 eV at a charge of +3, 1.28 eV or less at +2, 1.70 eV or less at +1 and 2.12 eV or less at 0. A bound isn't a run's energy, but that of the next charge with a weakly bound carrier added. In mid-gap the formation energy came out at 1.52 eV.", "The energy at a charge of +3 and the levels beside it aren't settled, since they turn on whether one of its orbitals shifts with a band edge from r²SCAN to HSE06.", "The chemical potentials rest on energies at 0 K in r²SCAN+rVV10, by our DFT code, of the elements, the host and any competing phases, each relaxed within its symmetry and searched for lower magnetic states in small cells. Those phases were picked from lists of known and predicted crystals by earlier calculations and learned potentials' estimates, so one may have been missed. Unmeasured cells that seem to be only the host with a little of the guest weren't counted."], "on HSE06": ["Our DFT code then relaxed the perfect cell and three of the defect's structures in HSE06, on the same lattice but without dispersion forces. The perfect cell's atoms hardly moved. The valence-band top is the perfect cell's highest level, moved by HSE06's step from its k-point to the true top, and the gap of 0.4 eV is HSE06's by our DFT code.", "At each structure's end our DFT code searched for a lower electronic state, with the net spin free. The atoms were held in that search, so it can miss a state that is lower only once they have moved. For the states that count it found none more than 0.03 eV lower.", "With r²SCAN+rVV10, VASP also relaxed the states that are stable or nearly so in a larger supercell, of 128 atoms whose images lie 17.2 Å apart, and corrected them likewise. That changed their energies by −0.09 eV at +3, +0.06 eV at +2 and +0.12 eV at +1. In that cell they and the perfect crystal were last relaxed with four k-points in place of one, which by itself changed their energies by up to 0.03 eV. HSE06 wasn't run in that cell, and its energies at those charges are given the same changes. Any other charge takes the change of the nearest one that was repeated.", "As the Fermi level rises through the gap, the defect's charge seems to go from +3 to +2, then +1, then 0. (+3/+2) isn't settled: at a charge of +2, the search for a trapped electron found, as its lowest, one that has at most a quarter of its orbital on any one atom, and whose depth this method can't give. (+2/+1) isn't settled: at a charge of +2, the search for a trapped electron found, as its lowest, one that has at most a quarter of its orbital on any one atom, and whose depth this method can't give. (+1/0) isn't settled: at a charge of +1, a further electron may well be held like the one before it, but this method can't show by how much. It isn't known whether the defect can turn negative.", "Counting from the valence-band top, the study from r²SCAN+rVV10's energies, in the same gap, has (+3/+2) not settled; (+2/+1) not settled; (+1/0) not settled. Not all of that study's levels are settled.", "At a charge of +3, it has 4 As at 2.53 to 2.57 Å.", "The defect's own relaxation in HSE06 gained 0.01 eV at +3, 0.00 eV at +2 and 0.00 eV at +1.", "These further numbers aren't settled. By HSE06's own states, at +3, +2 and +1, (+3/+2) lies 0.05 eV inside the conduction band, and (+2/+1) lies 0.33 eV inside the conduction band."], "on DD-RSH-CAM": ["Our DFT code then relaxed the perfect cell and three of the defect's structures in DD-RSH-CAM, on the same lattice but without dispersion forces. The perfect cell's atoms hardly moved. The valence-band top is the perfect cell's highest level, moved by DD-RSH-CAM's step from its k-point to the true top, and the gap of 0.5 eV is DD-RSH-CAM's by our DFT code. DD-RSH-CAM's share of exact exchange falls from 100% at short range to 8% at long range, which is the inverse of the crystal's electronic permittivity, and is half way between at 0.4 Å.", "A carrier that is widely spread in r²SCAN isn't shown to be localised in the hybrid. Such an electron's level is less sure.", "At each structure's end our DFT code searched for a lower electronic state, with the net spin free. The atoms were held in that search, so it can miss a state that is lower only once they have moved. For the states that count it found none more than 0.03 eV lower.", "With r²SCAN+rVV10, VASP also relaxed the states that are stable or nearly so in a larger supercell, of 128 atoms whose images lie 17.2 Å apart, and corrected them likewise. That changed their energies by −0.09 eV at +3, +0.06 eV at +2 and +0.12 eV at +1. In that cell they and the perfect crystal were last relaxed with four k-points in place of one, which by itself changed their energies by up to 0.03 eV. DD-RSH-CAM wasn't run in that cell, and its energies at those charges are given the same changes. Any other charge takes the change of the nearest one that was repeated.", "As the Fermi level rises through the gap, the defect's charge seems to go from +3 to +2, then +1, then 0. (+3/+2) lies 0.47 eV above the valence-band top and 0.06 eV below the conduction-band bottom. (+2/+1) isn't settled: at a charge of +1, a further electron may well be held like the one before it, but this method can't show by how much. (+1/0) isn't settled: at a charge of +1, a further electron may well be held like the one before it, but this method can't show by how much. It isn't known whether the defect can turn negative.", "Counting from the valence-band top, the study from r²SCAN+rVV10's energies, in HSE06's gap of 0.4 eV, has (+3/+2) not settled; (+2/+1) not settled; (+1/0) not settled. Not all of that study's levels are settled.", "At a charge of +3, it has 4 As at 2.53 to 2.57 Å. At a charge of +2, with one unpaired electron and 38% of the atoms' spin on one Al and two In, it has 4 As at 2.56 to 2.61 Å.", "The defect's own relaxation in DD-RSH-CAM gained 0.01 eV at +3, 0.00 eV at +2 and 0.00 eV at +1.", "These further numbers aren't settled. By DD-RSH-CAM's own states, at +3, +2 and +1, (+2/+1) lies 0.21 eV inside the conduction band."]}, "run_times": ["HSE06 single point, with a search for lower states, in our DFT code (54 atoms): 202 s on 8 vCPUs (AMD EPYC).", "HSE06 relaxation, with a search for lower states, in our DFT code (54 atoms): 110 s on 8 vCPUs (AMD EPYC).", "HSE06 band edges of the host in our DFT code (2 atoms): 5 s on 16 vCPUs (AMD EPYC).", "HSE06 relaxation, with a search for lower states, in our DFT code, 3 runs (55 atoms): 12 to 19 s each on one H200.", "DD-RSH-CAM single point, with a search for lower states, in our DFT code (54 atoms): 654 s on 8 vCPUs (Intel Xeon).", "DD-RSH-CAM relaxation, with a search for lower states, in our DFT code (54 atoms): 127 s on 8 vCPUs (AMD EPYC).", "DD-RSH-CAM band edges of the host in our DFT code (2 atoms): 8 s on 16 vCPUs (AMD EPYC).", "DD-RSH-CAM relaxation, with a search for lower states, in our DFT code, 3 runs (55 atoms): 18 to 24 s each on one H200.", "HSE06 single point of a reference in our DFT code (1 atoms): 11 s on 8 vCPUs (AMD EPYC).", "r²SCAN+rVV10 single point, with a search for lower states, in our DFT code, 2 runs (54 to 55 atoms): 43 to 123 s each on 8 vCPUs (AMD EPYC, Intel Xeon).", "r²SCAN+rVV10 single point of a reference in our DFT code (1 atoms): 4 s on 8 vCPUs (AMD EPYC)."]}